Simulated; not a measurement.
{"material": "amorphous Be₀.₈Si₀.₂O₁.₂ on GaN", "family": "amorphous insulators on GaN and silicon carbide", "design": {"channel": "GaN", "host": "Be", "guest": "Si", "share": 0.2, "nitrogen": 0}, "what": "one periodic stack of amorphous Be₀.₈Si₀.₂O₁.₂ and GaN(0001), with two interfaces", "formula": "Be52Ga120H18N120O87Si13", "method": "Quenched from the melt with the learned potential PET-MAD, and partly relaxed in r²SCAN with the channel's inner planes held. The barriers use this stack's line-up, HSE06 edges for the channel, and dielectric-dependent PBE0 edges for the vibrating glass. The channel is two mirrored halves, whose backs are capped with hydrogen and face each other across a gap.", "check_against_measurements": {"summary": "Barriers for holes were compared with 18 photoemission values from three groups, mostly of simple oxides on GaN. A change of insulator within one group's values was 0.63 eV off, against 1.03 eV for predicting no change, but among the metal oxides alone it was hardly better than predicting no change. Barriers for electrons failed the same check (1.6 eV off, no better than no change), and oxynitrides, the interface's own dipole and the other properties are unchecked.", "properties": {"barrier for holes": {"bar": "missed, with an error in a change of 0.63 eV, where 0.5 was allowed and predicting no change gives 1.03", "least_change_taken_as_resolved": "0.65 eV"}}, "failed": {"barrier for electrons": "an error in a change of 1.63 eV, against a bar of 0.50 and 1.60 for predicting no change"}}, "known_limit": "Against 12 measured cases on GaN and SiC, ten of this method's conduction edges were within about 0.8 eV, as often high as low. MgO's was about 3 eV too low, and that of an oxide of Al and Ti 1.5 eV too high. So a change in the barrier for electrons between insulators was no better than predicting none.", "caveats": ["By our own rule, a cell is partly crystallised if its cations' strongest Bragg peak is over half a perfect crystal's. Glassy ones have 0.15 to 0.4 of it, and some lie between.", "The hybrid's gaps of these glasses can miss those of real films by about 2 eV either way. Silica's is 9.9 eV against a measured 8.9 (Afanas'ev and Stesmans, 2000), and MgO's barriers on GaN are 2.3 eV for holes and 0.1 for electrons, against a measured 1.2 and 2.8 (Supardan and colleagues, 2019)."], "quench_ps": 13.8, "partly_crystallised": false, "strongest_bragg_peak_of_the_cations": 0.189, "barriers_ev": {"electrons": 3.366, "holes": 1.834}, "r2scan_gap_at_one_k_point_ev": 1.364, "largest_force_left_ev_angstrom": 0.052, "structure_from_learned_potential": {"lattice_angstrom": [[9.567, 5.524, 0.0], [-9.567, 5.524, 0.0], [0.0, 0.0, 45.389]], "sites_fractional": [["Ga", 0.9972, 0.5073, 0.6186], ["Ga", 0.1665, 0.8368, 0.6189], ["Ga", 0.0151, 0.0087, 0.6181], ["Ga", 0.1636, 0.3358, 0.6175], ["Ga", 0.3385, 0.6721, 0.62], ["Ga", 0.338, 0.1763, 0.6167], ["Ga", 0.499, 0.5053, 0.6157], ["Ga", 0.6816, 0.8418, 0.619], ["Ga", 0.504, 0.0058, 0.6197], ["Ga", 0.6629, 0.3376, 0.6176], ["Ga", 0.8316, 0.6654, 0.6191], ["Ga", 0.8337, 0.1706, 0.6173], ["N", 0.172, 0.6719, 0.6052], ["N", 0.335, 0.0038, 0.6052], ["N", 0.1709, 0.1752, 0.6021], ["N", 0.3292, 0.5038, 0.6039], ["N", 0.5097, 0.8389, 0.6063], ["N", 0.5021, 0.3406, 0.6017], ["N", 0.6697, 0.6735, 0.6042], ["N", 0.8438, 0.0062, 0.6044], ["N", 0.6666, 0.1714, 0.6042], ["N", 0.8306, 0.5021, 0.603], ["N", 0.9986, 0.8339, 0.6044], ["N", 0.9987, 0.3401, 0.6047], ["Ga", 0.1676, 0.6672, 0.5617], ["Ga", 0.3335, 0.0003, 0.5616], ["Ga", 0.1671, 0.1677, 0.5602], ["Ga", 0.3322, 0.5003, 0.561], ["Ga", 0.5014, 0.8339, 0.562], ["Ga", 0.5005, 0.334, 0.56], ["Ga", 0.6678, 0.668, 0.561], ["Ga", 0.835, 0.0004, 0.5611], ["Ga", 0.6662, 0.1674, 0.5612], ["Ga", 0.8327, 0.5002, 0.5608], ["Ga", 0.9995, 0.8331, 0.5614], ["Ga", 1.0, 0.3346, 0.5612], ["N", 0.0, 0.5, 0.5468], ["N", 0.1667, 0.8333, 0.5468], ["N", 0.0, 0.0, 0.5468], ["N", 0.1667, 0.3333, 0.5468], ["N", 0.3333, 0.6667, 0.5468], ["N", 0.3333, 0.1667, 0.5468], ["N", 0.5, 0.5, 0.5468], ["N", 0.6667, 0.8333, 0.5468], ["N", 0.5, 0.0, 0.5468], ["N", 0.6667, 0.3333, 0.5468], ["N", 0.8333, 0.6667, 0.5468], ["N", 0.8333, 0.1667, 0.5468], ["Ga", 0.0, 0.5, 0.5037], ["Ga", 0.1667, 0.8333, 0.5037], ["Ga", 0.0, 0.0, 0.5037], ["Ga", 0.1667, 0.3333, 0.5037], ["Ga", 0.3333, 0.6667, 0.5037], ["Ga", 0.3333, 0.1667, 0.5037], ["Ga", 0.5, 0.5, 0.5037], ["Ga", 0.6667, 0.8333, 0.5037], ["Ga", 0.5, 0.0, 0.5037], ["Ga", 0.6667, 0.3333, 0.5037], ["Ga", 0.8333, 0.6667, 0.5037], ["Ga", 0.8333, 0.1667, 0.5037], ["N", 0.1667, 0.6667, 0.4896], ["N", 0.3333, 1.0, 0.4896], ["N", 0.1667, 0.1667, 0.4896], ["N", 0.3333, 0.5, 0.4896], ["N", 0.5, 0.8333, 0.4896], ["N", 0.5, 0.3333, 0.4896], ["N", 0.6667, 0.6667, 0.4896], ["N", 0.8333, 1.0, 0.4896], ["N", 0.6667, 0.1667, 0.4896], ["N", 0.8333, 0.5, 0.4896], ["N", 0.0, 0.8333, 0.4896], ["N", 1.0, 0.3333, 0.4896], ["Ga", 0.1667, 0.6667, 0.4465], ["Ga", 0.3333, 1.0, 0.4465], ["Ga", 0.1667, 0.1667, 0.4465], ["Ga", 0.3333, 0.5, 0.4465], ["Ga", 0.5, 0.8333, 0.4465], ["Ga", 0.5, 0.3333, 0.4465], ["Ga", 0.6667, 0.6667, 0.4465], ["Ga", 0.8333, 1.0, 0.4465], ["Ga", 0.6667, 0.1667, 0.4465], ["Ga", 0.8333, 0.5, 0.4465], ["Ga", 0.0, 0.8333, 0.4465], ["Ga", 1.0, 0.3333, 0.4465], ["N", 0.0, 0.5, 0.4324], ["N", 0.1667, 0.8333, 0.4324], ["N", 0.0, 0.0, 0.4324], ["N", 0.1667, 0.3333, 0.4324], ["N", 0.3333, 0.6667, 0.4324], ["N", 0.3333, 0.1667, 0.4324], ["N", 0.5, 0.5, 0.4324], ["N", 0.6667, 0.8333, 0.4324], ["N", 0.5, 0.0, 0.4324], ["N", 0.6667, 0.3333, 0.4324], ["N", 0.8333, 0.6667, 0.4324], ["N", 0.8333, 0.1667, 0.4324], ["Ga", 0.0, 0.5, 0.3893], ["Ga", 0.1667, 0.8333, 0.3893], ["Ga", 0.0, 0.0, 0.3893], ["Ga", 0.1667, 0.3333, 0.3893], ["Ga", 0.3333, 0.6667, 0.3893], ["Ga", 0.3333, 0.1667, 0.3893], ["Ga", 0.5, 0.5, 0.3893], ["Ga", 0.6667, 0.8333, 0.3893], ["Ga", 0.5, 0.0, 0.3893], ["Ga", 0.6667, 0.3333, 0.3893], ["Ga", 0.8333, 0.6667, 0.3893], ["Ga", 0.8333, 0.1667, 0.3893], ["N", 0.1667, 0.6667, 0.3752], ["N", 0.3333, 1.0, 0.3752], ["N", 0.1667, 0.1667, 0.3752], ["N", 0.3333, 0.5, 0.3752], ["N", 0.5, 0.8333, 0.3752], ["N", 0.5, 0.3333, 0.3752], ["N", 0.6667, 0.6667, 0.3752], ["N", 0.8333, 1.0, 0.3752], ["N", 0.6667, 0.1667, 0.3752], ["N", 0.8333, 0.5, 0.3752], ["N", 0.0, 0.8333, 0.3752], ["N", 1.0, 0.3333, 0.3752], ["H", 0.3333, 1.0, 0.3527], ["H", 0.1667, 0.1667, 0.3527], ["H", 0.3333, 0.5, 0.3527], ["H", 0.5, 0.8333, 0.3527], ["H", 0.6667, 0.6667, 0.3527], ["H", 0.6667, 0.1667, 0.3527], ["H", 0.8333, 0.5, 0.3527], ["H", 0.0, 0.8333, 0.3527], ["H", 1.0, 0.3333, 0.3527], ["Ga", 0.9985, 0.502, 0.0041], ["Ga", 0.1716, 0.8285, 0.0007], ["Ga", 0.0021, 0.9958, 0.0008], ["Ga", 0.1666, 0.3347, 0.0031], ["Ga", 0.3277, 0.6596, 0.9992], ["Ga", 0.333, 0.1684, 0.0008], ["Ga", 0.4966, 0.4988, 0.0001], ["Ga", 0.6711, 0.8304, 0.9986], ["Ga", 0.4987, 0.9981, 0.9985], ["Ga", 0.6623, 0.3338, 0.0031], ["Ga", 0.8357, 0.6641, 0.9991], ["Ga", 0.8358, 0.1623, 0.9998], ["N", 0.1701, 0.6653, 0.0168], ["N", 0.3357, 0.0022, 0.0136], ["N", 0.1639, 0.1632, 0.0147], ["N", 0.3341, 0.5003, 0.0157], ["N", 0.5012, 0.8307, 0.0114], ["N", 0.496, 0.3327, 0.0157], ["N", 0.668, 0.6631, 0.0133], ["N", 0.8349, 0.9969, 0.0143], ["N", 0.667, 0.1647, 0.0124], ["N", 0.8279, 0.4984, 0.0156], ["N", 0.003, 0.8285, 0.0138], ["N", 0.9965, 0.3313, 0.0144], ["Ga", 0.1683, 0.6672, 0.0583], ["Ga", 0.3338, 0.0005, 0.0569], ["Ga", 0.1664, 0.1656, 0.0576], ["Ga", 0.3342, 0.501, 0.0578], ["Ga", 0.5, 0.8324, 0.056], ["Ga", 0.4988, 0.3336, 0.0579], ["Ga", 0.6669, 0.666, 0.0566], ["Ga", 0.8334, 0.9992, 0.0572], ["Ga", 0.6666, 0.1658, 0.0568], ["Ga", 0.8325, 0.5008, 0.0581], ["Ga", 0.0004, 0.8321, 0.057], ["Ga", 0.9993, 0.3328, 0.0577], ["N", 0.0, 0.5, 0.0713], ["N", 0.1667, 0.8333, 0.0713], ["N", 0.0, 0.0, 0.0713], ["N", 0.1667, 0.3333, 0.0713], ["N", 0.3333, 0.6667, 0.0713], ["N", 0.3333, 0.1667, 0.0713], ["N", 0.5, 0.5, 0.0713], ["N", 0.6667, 0.8333, 0.0713], ["N", 0.5, 0.0, 0.0713], ["N", 0.6667, 0.3333, 0.0713], ["N", 0.8333, 0.6667, 0.0713], ["N", 0.8333, 0.1667, 0.0713], ["Ga", 0.0, 0.5, 0.1144], ["Ga", 0.1667, 0.8333, 0.1144], ["Ga", 0.0, 0.0, 0.1144], ["Ga", 0.1667, 0.3333, 0.1144], ["Ga", 0.3333, 0.6667, 0.1144], ["Ga", 0.3333, 0.1667, 0.1144], ["Ga", 0.5, 0.5, 0.1144], ["Ga", 0.6667, 0.8333, 0.1144], ["Ga", 0.5, 0.0, 0.1144], ["Ga", 0.6667, 0.3333, 0.1144], ["Ga", 0.8333, 0.6667, 0.1144], ["Ga", 0.8333, 0.1667, 0.1144], ["N", 0.1667, 0.6667, 0.1285], ["N", 0.3333, 1.0, 0.1285], ["N", 0.1667, 0.1667, 0.1285], ["N", 0.3333, 0.5, 0.1285], ["N", 0.5, 0.8333, 0.1285], ["N", 0.5, 0.3333, 0.1285], ["N", 0.6667, 0.6667, 0.1285], ["N", 0.8333, 1.0, 0.1285], ["N", 0.6667, 0.1667, 0.1285], ["N", 0.8333, 0.5, 0.1285], ["N", 0.0, 0.8333, 0.1285], ["N", 1.0, 0.3333, 0.1285], ["Ga", 0.1667, 0.6667, 0.1717], ["Ga", 0.3333, 1.0, 0.1717], ["Ga", 0.1667, 0.1667, 0.1717], ["Ga", 0.3333, 0.5, 0.1717], ["Ga", 0.5, 0.8333, 0.1717], ["Ga", 0.5, 0.3333, 0.1717], ["Ga", 0.6667, 0.6667, 0.1717], ["Ga", 0.8333, 1.0, 0.1717], ["Ga", 0.6667, 0.1667, 0.1717], ["Ga", 0.8333, 0.5, 0.1717], ["Ga", 0.0, 0.8333, 0.1717], ["Ga", 1.0, 0.3333, 0.1717], ["N", 0.0, 0.5, 0.1858], ["N", 0.1667, 0.8333, 0.1858], ["N", 0.0, 0.0, 0.1858], ["N", 0.1667, 0.3333, 0.1858], ["N", 0.3333, 0.6667, 0.1858], ["N", 0.3333, 0.1667, 0.1858], ["N", 0.5, 0.5, 0.1858], ["N", 0.6667, 0.8333, 0.1858], ["N", 0.5, 0.0, 0.1858], ["N", 0.6667, 0.3333, 0.1858], ["N", 0.8333, 0.6667, 0.1858], ["N", 0.8333, 0.1667, 0.1858], ["Ga", 0.0, 0.5, 0.2289], ["Ga", 0.1667, 0.8333, 0.2289], ["Ga", 0.0, 0.0, 0.2289], ["Ga", 0.1667, 0.3333, 0.2289], ["Ga", 0.3333, 0.6667, 0.2289], ["Ga", 0.3333, 0.1667, 0.2289], ["Ga", 0.5, 0.5, 0.2289], ["Ga", 0.6667, 0.8333, 0.2289], ["Ga", 0.5, 0.0, 0.2289], ["Ga", 0.6667, 0.3333, 0.2289], ["Ga", 0.8333, 0.6667, 0.2289], ["Ga", 0.8333, 0.1667, 0.2289], ["N", 0.1667, 0.6667, 0.243], ["N", 0.3333, 1.0, 0.243], ["N", 0.1667, 0.1667, 0.243], ["N", 0.3333, 0.5, 0.243], ["N", 0.5, 0.8333, 0.243], ["N", 0.5, 0.3333, 0.243], ["N", 0.6667, 0.6667, 0.243], ["N", 0.8333, 1.0, 0.243], ["N", 0.6667, 0.1667, 0.243], ["N", 0.8333, 0.5, 0.243], ["N", 0.0, 0.8333, 0.243], ["N", 1.0, 0.3333, 0.243], ["H", 0.3333, 1.0, 0.2655], ["H", 0.1667, 0.1667, 0.2655], ["H", 0.3333, 0.5, 0.2655], ["H", 0.5, 0.8333, 0.2655], ["H", 0.6667, 0.6667, 0.2655], ["H", 0.6667, 0.1667, 0.2655], ["H", 0.8333, 0.5, 0.2655], ["H", 0.0, 0.8333, 0.2655], ["H", 1.0, 0.3333, 0.2655], ["O", 0.0046, 0.9649, 0.9598], ["O", 0.8007, 0.2742, 0.7406], ["O", 0.1859, 0.3348, 0.9632], ["O", 0.6772, 0.7771, 0.8099], ["O", 0.9262, 0.206, 0.8419], ["O", 0.4723, 0.0491, 0.8105], ["O", 0.0193, 0.3661, 0.7047], ["O", 0.4775, 0.7257, 0.879], ["Si", 0.8544, 0.8386, 0.9456], ["O", 0.7891, 0.4233, 0.7], ["Be", 0.9799, 0.4843, 0.9087], ["Be", 0.9349, 0.6067, 0.9419], ["O", 0.0241, 0.7209, 0.7424], ["Si", 0.1911, 0.0549, 0.8721], ["Be", 0.574, 0.0398, 0.8356], ["Si", 0.6801, 0.3509, 0.9306], ["O", 0.5582, 0.2419, 0.7653], ["O", 0.7699, 0.3337, 0.8234], ["Be", 0.1517, 0.7041, 0.7333], ["Be", 0.6342, 0.18, 0.7446], ["Be", 0.7598, 0.9405, 0.8143], ["O", 0.0007, 0.5579, 0.967], ["Si", 0.2659, 0.4489, 0.8279], ["O", 0.9352, 0.7445, 0.7975], ["O", 0.6725, 0.151, 0.8624], ["O", 0.4228, 0.8579, 0.7074], ["O", 0.9545, 0.1037, 0.697], ["O", 0.4643, 0.4815, 0.9596], ["Be", 0.6652, 0.9512, 0.7407], ["O", 0.051, 0.9644, 0.7544], ["O", 0.7712, 0.8752, 0.6636], ["Be", 0.8974, 0.662, 0.7649], ["Be", 0.6267, 0.3166, 0.6958], ["Si", 0.5399, 0.0099, 0.6936], ["Be", 0.6924, 0.7711, 0.7523], ["Be", 0.4468, 0.1278, 0.7857], ["O", 0.2816, 0.4328, 0.9156], ["O", 0.1131, 0.1742, 0.9224], ["Si", 0.8619, 0.2156, 0.9297], ["Be", 0.3282, 0.4932, 0.9484], ["O", 0.1502, 0.9623, 0.9026], ["O", 0.0435, 0.0585, 0.8625], ["O", 0.2174, 0.8103, 0.9626], ["O", 0.3128, 0.2215, 0.8818], ["O", 0.9656, 0.8473, 0.698], ["O", 0.1353, 0.2916, 0.6579], ["Be", 0.02, 0.1426, 0.8328], ["Be", 0.6282, 0.5038, 0.8475], ["O", 0.6432, 0.3675, 0.6571], ["O", 0.5047, 0.0014, 0.6595], ["Be", 0.8358, 0.2166, 0.8154], ["O", 0.072, 0.644, 0.9202], ["O", 0.8114, 0.6496, 0.6599], ["Be", 0.6664, 0.2768, 0.8495], ["Si", 0.8088, 0.0278, 0.6792], ["Be", 0.7141, 0.0454, 0.8797], ["O", 0.8648, 0.4956, 0.7764], ["O", 0.6949, 0.0411, 0.8132], ["Si", 0.0749, 0.2697, 0.6926], ["O", 0.3164, 0.1391, 0.7771], ["Be", 0.308, 0.7724, 0.7868], ["Be", 0.8729, 0.3568, 0.7672], ["O", 0.2788, 0.7322, 0.7539], ["O", 0.3556, 0.2319, 0.6551], ["O", 0.1662, 0.6747, 0.7003], ["Be", 0.636, 0.7656, 0.8648], ["O", 0.8025, 0.9481, 0.753], ["O", 0.974, 0.4332, 0.875], ["Si", 0.0765, 0.5617, 0.8516], ["O", 0.7155, 0.5448, 0.8188], ["O", 0.5939, 0.0243, 0.7568], ["O", 0.5992, 0.6077, 0.8651], ["O", 0.5012, 0.362, 0.7006], ["O", 0.8587, 0.6935, 0.9552], ["Be", 0.2117, 0.2184, 0.9495], ["O", 0.6836, 0.9982, 0.7031], ["Be", 0.9007, 0.2654, 0.8689], ["Be", 0.1298, 0.3296, 0.9293], ["Be", 0.0784, 0.6655, 0.6736], ["O", 0.2174, 0.2578, 0.7037], ["O", 0.8929, 0.8981, 0.9117], ["Be", 0.5908, 0.0476, 0.9315], ["O", 0.8279, 0.4749, 0.9202], ["O", 0.9754, 0.5898, 0.8294], ["O", 0.9673, 0.5342, 0.6571], ["Be", 0.4122, 0.5707, 0.6734], ["Be", 0.2765, 0.3409, 0.8896], ["O", 0.4883, 0.5093, 0.6557], ["O", 0.0818, 0.1835, 0.7648], ["Be", 0.4251, 0.7829, 0.7384], ["O", 0.3843, 0.5291, 0.7054], ["Be", 0.5592, 0.9752, 0.7897], ["O", 0.3887, 0.37, 0.7502], ["O", 0.5646, 0.7818, 0.7429], ["O", 0.2519, 0.0037, 0.8471], ["O", 0.1364, 0.8161, 0.6593], ["Be", 0.8738, 0.3579, 0.7126], ["O", 0.3159, 0.4389, 0.8618], ["O", 0.7049, 0.2139, 0.9295], ["O", 0.5339, 0.3232, 0.9161], ["O", 0.1677, 0.5192, 0.8315], ["O", 0.7164, 0.8271, 0.9595], ["Be", 0.0773, 0.9042, 0.6728], ["Be", 0.1534, 0.6462, 0.9519], ["Be", 0.4731, 0.346, 0.95], ["O", 0.587, 0.3527, 0.8597], ["O", 0.2833, 0.6098, 0.9596], ["Be", 0.2094, 0.1909, 0.6666], ["Be", 0.8103, 0.4993, 0.6698], ["Be", 0.4972, 0.372, 0.6656], ["O", 0.002, 0.3666, 0.928], ["O", 0.3303, 0.8388, 0.9102], ["Be", 0.0083, 0.8417, 0.7303], ["O", 0.4883, 0.9937, 0.9567], ["Si", 0.8261, 0.4921, 0.8106], ["Be", 0.3447, 0.8862, 0.9435], ["Be", 0.8369, 0.7802, 0.6766], ["O", 0.8573, 0.1535, 0.897], ["O", 0.3548, 0.6671, 0.661], ["O", 0.843, 0.1332, 0.9595], ["O", 0.7573, 0.6841, 0.762], ["O", 0.0959, 0.0332, 0.6559], ["Be", 0.7695, 0.7007, 0.7979], ["Be", 0.1706, 0.7631, 0.8986], ["O", 0.7493, 0.9224, 0.8659], ["Si", 0.9517, 0.0212, 0.7688], ["O", 0.6318, 0.3637, 0.9638], ["O", 0.1612, 0.2902, 0.816], ["O", 0.808, 0.1372, 0.6565], ["Be", 0.0669, 0.2782, 0.7878], ["O", 0.9414, 0.2998, 0.7891], ["O", 0.5684, 0.1552, 0.7085], ["O", 0.4591, 0.8115, 0.7966], ["Be", 0.8953, 0.9671, 0.8801], ["O", 0.9258, 0.0208, 0.8052], ["Be", 0.0619, 0.0123, 0.9219], ["Be", 0.4398, 0.2764, 0.7616], ["Be", 0.1853, 0.1151, 0.7629], ["Si", 0.4468, 0.8539, 0.8856], ["Be", 0.0627, 0.7484, 0.81], ["Be", 0.5109, 0.7091, 0.8033], ["Be", 0.448, 0.5762, 0.8714], ["Be", 0.3132, 0.7312, 0.6878], ["O", 0.3356, 0.2027, 0.9603], ["Si", 0.3817, 0.3893, 0.7157], ["O", 0.5895, 0.967, 0.9041], ["O", 0.4067, 0.5533, 0.8115], ["O", 0.1663, 0.704, 0.8685], ["O", 0.2201, 0.8086, 0.8084], ["Be", 0.3258, 0.9359, 0.8296], ["O", 0.442, 0.918, 0.8545], ["Be", 0.4758, 0.2903, 0.8837]]}, "structure_after_r2scan": {"lattice_angstrom": [[9.567, 5.524, 0.0], [-9.567, 5.524, 0.0], [0.0, 0.0, 45.389]], "sites_fractional": [["Ga", 0.9953, 0.5042, 0.6184], ["Ga", 0.1648, 0.8337, 0.6189], ["Ga", 0.0132, 0.0056, 0.6178], ["Ga", 0.1618, 0.3326, 0.6176], ["Ga", 0.337, 0.6692, 0.6199], ["Ga", 0.3365, 0.1733, 0.6164], ["Ga", 0.4976, 0.5029, 0.6156], ["Ga", 0.68, 0.8392, 0.6191], ["Ga", 0.5022, 0.0025, 0.6196], ["Ga", 0.6614, 0.3348, 0.6173], ["Ga", 0.8294, 0.6623, 0.6187], ["Ga", 0.8317, 0.1672, 0.6171], ["N", 0.1702, 0.6691, 0.6051], ["N", 0.3336, 0.0009, 0.6052], ["N", 0.1694, 0.1726, 0.6021], ["N", 0.3275, 0.501, 0.6039], ["N", 0.508, 0.8363, 0.6061], ["N", 0.5005, 0.3383, 0.6016], ["N", 0.6679, 0.6711, 0.604], ["N", 0.8424, 0.0037, 0.6042], ["N", 0.6648, 0.1685, 0.6041], ["N", 0.8292, 0.4996, 0.6028], ["N", 0.9972, 0.8311, 0.6042], ["N", 0.9971, 0.3371, 0.6047], ["Ga", 0.1674, 0.667, 0.5618], ["Ga", 0.3333, 0.9999, 0.5617], ["Ga", 0.167, 0.1675, 0.5603], ["Ga", 0.3319, 0.5, 0.5611], ["Ga", 0.5013, 0.8336, 0.562], ["Ga", 0.5003, 0.3339, 0.5599], ["Ga", 0.6676, 0.6678, 0.561], ["Ga", 0.8348, 0.0001, 0.5612], ["Ga", 0.6659, 0.1671, 0.5612], ["Ga", 0.8325, 0.5, 0.5607], ["Ga", 0.9993, 0.8327, 0.5614], ["Ga", 0.9998, 0.3343, 0.5614], ["N", 0.0, 0.5, 0.5468], ["N", 0.1667, 0.8333, 0.5468], ["N", 0.0, 0.0, 0.5468], ["N", 0.1667, 0.3333, 0.5468], ["N", 0.3333, 0.6667, 0.5468], ["N", 0.3333, 0.1667, 0.5468], ["N", 0.5, 0.5, 0.5468], ["N", 0.6667, 0.8333, 0.5468], ["N", 0.5, 0.0, 0.5468], ["N", 0.6667, 0.3333, 0.5468], ["N", 0.8333, 0.6667, 0.5468], ["N", 0.8333, 0.1667, 0.5468], ["Ga", 0.0, 0.5, 0.5037], ["Ga", 0.1667, 0.8333, 0.5037], ["Ga", 0.0, 0.0, 0.5037], ["Ga", 0.1667, 0.3333, 0.5037], ["Ga", 0.3333, 0.6667, 0.5037], ["Ga", 0.3333, 0.1667, 0.5037], ["Ga", 0.5, 0.5, 0.5037], ["Ga", 0.6667, 0.8333, 0.5037], ["Ga", 0.5, 0.0, 0.5037], ["Ga", 0.6667, 0.3333, 0.5037], ["Ga", 0.8333, 0.6667, 0.5037], ["Ga", 0.8333, 0.1667, 0.5037], ["N", 0.1667, 0.6667, 0.4896], ["N", 0.3333, 1.0, 0.4896], ["N", 0.1667, 0.1667, 0.4896], ["N", 0.3333, 0.5, 0.4896], ["N", 0.5, 0.8333, 0.4896], ["N", 0.5, 0.3333, 0.4896], ["N", 0.6667, 0.6667, 0.4896], ["N", 0.8333, 1.0, 0.4896], ["N", 0.6667, 0.1667, 0.4896], ["N", 0.8333, 0.5, 0.4896], ["N", 0.0, 0.8333, 0.4896], ["N", 1.0, 0.3333, 0.4896], ["Ga", 0.1667, 0.6667, 0.4465], ["Ga", 0.3333, 1.0, 0.4465], ["Ga", 0.1667, 0.1667, 0.4465], ["Ga", 0.3333, 0.5, 0.4465], ["Ga", 0.5, 0.8333, 0.4465], ["Ga", 0.5, 0.3333, 0.4465], ["Ga", 0.6667, 0.6667, 0.4465], ["Ga", 0.8333, 1.0, 0.4465], ["Ga", 0.6667, 0.1667, 0.4465], ["Ga", 0.8333, 0.5, 0.4465], ["Ga", 0.0, 0.8333, 0.4465], ["Ga", 1.0, 0.3333, 0.4465], ["N", 0.0, 0.5, 0.4324], ["N", 0.1667, 0.8333, 0.4324], ["N", 0.0, 0.0, 0.4324], ["N", 0.1667, 0.3333, 0.4324], ["N", 0.3333, 0.6667, 0.4324], ["N", 0.3333, 0.1667, 0.4324], ["N", 0.5, 0.5, 0.4324], ["N", 0.6667, 0.8333, 0.4324], ["N", 0.5, 0.0, 0.4324], ["N", 0.6667, 0.3333, 0.4324], ["N", 0.8333, 0.6667, 0.4324], ["N", 0.8333, 0.1667, 0.4324], ["Ga", 0.0, 0.5, 0.3893], ["Ga", 0.1667, 0.8333, 0.3893], ["Ga", 0.0, 0.0, 0.3893], ["Ga", 0.1667, 0.3333, 0.3893], ["Ga", 0.3333, 0.6667, 0.3893], ["Ga", 0.3333, 0.1667, 0.3893], ["Ga", 0.5, 0.5, 0.3893], ["Ga", 0.6667, 0.8333, 0.3893], ["Ga", 0.5, 0.0, 0.3893], ["Ga", 0.6667, 0.3333, 0.3893], ["Ga", 0.8333, 0.6667, 0.3893], ["Ga", 0.8333, 0.1667, 0.3893], ["N", 0.1667, 0.6667, 0.3752], ["N", 0.3333, 1.0, 0.3752], ["N", 0.1667, 0.1667, 0.3752], ["N", 0.3333, 0.5, 0.3752], ["N", 0.5, 0.8333, 0.3752], ["N", 0.5, 0.3333, 0.3752], ["N", 0.6667, 0.6667, 0.3752], ["N", 0.8333, 1.0, 0.3752], ["N", 0.6667, 0.1667, 0.3752], ["N", 0.8333, 0.5, 0.3752], ["N", 0.0, 0.8333, 0.3752], ["N", 1.0, 0.3333, 0.3752], ["H", 0.3333, 1.0, 0.3527], ["H", 0.1667, 0.1667, 0.3527], ["H", 0.3333, 0.5, 0.3527], ["H", 0.5, 0.8333, 0.3527], ["H", 0.6667, 0.6667, 0.3527], ["H", 0.6667, 0.1667, 0.3527], ["H", 0.8333, 0.5, 0.3527], ["H", 0.0, 0.8333, 0.3527], ["H", 1.0, 0.3333, 0.3527], ["Ga", 0.9983, 0.5019, 0.0039], ["Ga", 0.1712, 0.8285, 0.0003], ["Ga", 0.0017, 0.9952, 0.0007], ["Ga", 0.1667, 0.3348, 0.003], ["Ga", 0.3278, 0.6594, 0.9989], ["Ga", 0.333, 0.1684, 0.0003], ["Ga", 0.4969, 0.499, 0.9996], ["Ga", 0.6715, 0.8302, 0.9982], ["Ga", 0.4985, 0.9981, 0.998], ["Ga", 0.6626, 0.334, 0.0028], ["Ga", 0.8361, 0.6639, 0.9987], ["Ga", 0.8353, 0.1616, 0.9996], ["N", 0.1702, 0.6655, 0.0166], ["N", 0.3356, 0.002, 0.0133], ["N", 0.164, 0.1631, 0.0145], ["N", 0.3345, 0.5004, 0.0156], ["N", 0.5017, 0.8309, 0.0111], ["N", 0.4963, 0.3329, 0.0154], ["N", 0.6685, 0.6631, 0.0131], ["N", 0.8349, 0.9967, 0.0142], ["N", 0.667, 0.1648, 0.0122], ["N", 0.828, 0.4986, 0.0155], ["N", 0.0026, 0.8282, 0.0138], ["N", 0.9964, 0.3311, 0.0142], ["Ga", 0.1683, 0.6673, 0.0582], ["Ga", 0.3338, 0.0004, 0.0567], ["Ga", 0.1664, 0.1657, 0.0575], ["Ga", 0.3343, 0.5012, 0.0577], ["Ga", 0.5001, 0.8325, 0.0558], ["Ga", 0.4988, 0.3337, 0.0577], ["Ga", 0.667, 0.6659, 0.0565], ["Ga", 0.8334, 0.9992, 0.0571], ["Ga", 0.6665, 0.1658, 0.0566], ["Ga", 0.8324, 0.5009, 0.058], ["Ga", 0.0003, 0.832, 0.057], ["Ga", 0.9992, 0.3327, 0.0575], ["N", 0.0, 0.5, 0.0713], ["N", 0.1667, 0.8333, 0.0713], ["N", 0.0, 0.0, 0.0713], ["N", 0.1667, 0.3333, 0.0713], ["N", 0.3333, 0.6667, 0.0713], ["N", 0.3333, 0.1667, 0.0713], ["N", 0.5, 0.5, 0.0713], ["N", 0.6667, 0.8333, 0.0713], ["N", 0.5, 0.0, 0.0713], ["N", 0.6667, 0.3333, 0.0713], ["N", 0.8333, 0.6667, 0.0713], ["N", 0.8333, 0.1667, 0.0713], ["Ga", 0.0, 0.5, 0.1144], ["Ga", 0.1667, 0.8333, 0.1144], ["Ga", 0.0, 0.0, 0.1144], ["Ga", 0.1667, 0.3333, 0.1144], ["Ga", 0.3333, 0.6667, 0.1144], ["Ga", 0.3333, 0.1667, 0.1144], ["Ga", 0.5, 0.5, 0.1144], ["Ga", 0.6667, 0.8333, 0.1144], ["Ga", 0.5, 0.0, 0.1144], ["Ga", 0.6667, 0.3333, 0.1144], ["Ga", 0.8333, 0.6667, 0.1144], ["Ga", 0.8333, 0.1667, 0.1144], ["N", 0.1667, 0.6667, 0.1285], ["N", 0.3333, 1.0, 0.1285], ["N", 0.1667, 0.1667, 0.1285], ["N", 0.3333, 0.5, 0.1285], ["N", 0.5, 0.8333, 0.1285], ["N", 0.5, 0.3333, 0.1285], ["N", 0.6667, 0.6667, 0.1285], ["N", 0.8333, 1.0, 0.1285], ["N", 0.6667, 0.1667, 0.1285], ["N", 0.8333, 0.5, 0.1285], ["N", 0.0, 0.8333, 0.1285], ["N", 1.0, 0.3333, 0.1285], ["Ga", 0.1667, 0.6667, 0.1717], ["Ga", 0.3333, 1.0, 0.1717], ["Ga", 0.1667, 0.1667, 0.1717], ["Ga", 0.3333, 0.5, 0.1717], ["Ga", 0.5, 0.8333, 0.1717], ["Ga", 0.5, 0.3333, 0.1717], ["Ga", 0.6667, 0.6667, 0.1717], ["Ga", 0.8333, 1.0, 0.1717], ["Ga", 0.6667, 0.1667, 0.1717], ["Ga", 0.8333, 0.5, 0.1717], ["Ga", 0.0, 0.8333, 0.1717], ["Ga", 1.0, 0.3333, 0.1717], ["N", 0.0, 0.5, 0.1858], ["N", 0.1667, 0.8333, 0.1858], ["N", 0.0, 0.0, 0.1858], ["N", 0.1667, 0.3333, 0.1858], ["N", 0.3333, 0.6667, 0.1858], ["N", 0.3333, 0.1667, 0.1858], ["N", 0.5, 0.5, 0.1858], ["N", 0.6667, 0.8333, 0.1858], ["N", 0.5, 0.0, 0.1858], ["N", 0.6667, 0.3333, 0.1858], ["N", 0.8333, 0.6667, 0.1858], ["N", 0.8333, 0.1667, 0.1858], ["Ga", 0.0, 0.5, 0.2289], ["Ga", 0.1667, 0.8333, 0.2289], ["Ga", 0.0, 0.0, 0.2289], ["Ga", 0.1667, 0.3333, 0.2289], ["Ga", 0.3333, 0.6667, 0.2289], ["Ga", 0.3333, 0.1667, 0.2289], ["Ga", 0.5, 0.5, 0.2289], ["Ga", 0.6667, 0.8333, 0.2289], ["Ga", 0.5, 0.0, 0.2289], ["Ga", 0.6667, 0.3333, 0.2289], ["Ga", 0.8333, 0.6667, 0.2289], ["Ga", 0.8333, 0.1667, 0.2289], ["N", 0.1667, 0.6667, 0.243], ["N", 0.3333, 1.0, 0.243], ["N", 0.1667, 0.1667, 0.243], ["N", 0.3333, 0.5, 0.243], ["N", 0.5, 0.8333, 0.243], ["N", 0.5, 0.3333, 0.243], ["N", 0.6667, 0.6667, 0.243], ["N", 0.8333, 1.0, 0.243], ["N", 0.6667, 0.1667, 0.243], ["N", 0.8333, 0.5, 0.243], ["N", 0.0, 0.8333, 0.243], ["N", 1.0, 0.3333, 0.243], ["H", 0.3333, 1.0, 0.2655], ["H", 0.1667, 0.1667, 0.2655], ["H", 0.3333, 0.5, 0.2655], ["H", 0.5, 0.8333, 0.2655], ["H", 0.6667, 0.6667, 0.2655], ["H", 0.6667, 0.1667, 0.2655], ["H", 0.8333, 0.5, 0.2655], ["H", 0.0, 0.8333, 0.2655], ["H", 1.0, 0.3333, 0.2655], ["O", 0.0032, 0.9637, 0.9599], ["O", 0.7963, 0.2681, 0.7406], ["O", 0.1866, 0.3358, 0.9632], ["O", 0.6752, 0.7726, 0.8065], ["O", 0.9239, 0.1991, 0.8417], ["O", 0.4685, 0.0438, 0.8102], ["O", 0.0141, 0.358, 0.7042], ["O", 0.4763, 0.7228, 0.8803], ["Si", 0.8549, 0.837, 0.9454], ["O", 0.7851, 0.4165, 0.6998], ["Be", 0.9802, 0.4795, 0.9082], ["Be", 0.9343, 0.6033, 0.9415], ["O", 0.0196, 0.713, 0.7418], ["Si", 0.1914, 0.0565, 0.8724], ["Be", 0.5693, 0.0334, 0.8354], ["Si", 0.6797, 0.3504, 0.93], ["O", 0.5544, 0.2358, 0.765], ["O", 0.7691, 0.33, 0.8237], ["Be", 0.1472, 0.6957, 0.7333], ["Be", 0.6301, 0.1729, 0.7446], ["Be", 0.7556, 0.9341, 0.8118], ["O", 0.9992, 0.5546, 0.9666], ["Si", 0.2616, 0.4439, 0.8262], ["O", 0.9316, 0.7398, 0.7969], ["O", 0.6631, 0.1425, 0.8616], ["O", 0.4178, 0.8502, 0.7075], ["O", 0.95, 0.0963, 0.6965], ["O", 0.4641, 0.481, 0.9592], ["Be", 0.6595, 0.9418, 0.7406], ["O", 0.0469, 0.9582, 0.7533], ["O", 0.7673, 0.8693, 0.6631], ["Be", 0.8936, 0.654, 0.7644], ["Be", 0.6226, 0.3107, 0.6963], ["Si", 0.5347, 0.0018, 0.6936], ["Be", 0.688, 0.7627, 0.7526], ["Be", 0.4428, 0.122, 0.7854], ["O", 0.2785, 0.4321, 0.9153], ["O", 0.1078, 0.174, 0.9232], ["Si", 0.8597, 0.2127, 0.9293], ["Be", 0.3276, 0.4932, 0.948], ["O", 0.1543, 0.9728, 0.9035], ["O", 0.0414, 0.0545, 0.862], ["O", 0.2138, 0.8084, 0.962], ["O", 0.3115, 0.2263, 0.8808], ["O", 0.9603, 0.8394, 0.6975], ["O", 0.1316, 0.2842, 0.6578], ["Be", 0.0158, 0.1339, 0.8322], ["Be", 0.6252, 0.5004, 0.8469], ["O", 0.64, 0.3627, 0.6566], ["O", 0.4993, 0.9913, 0.6594], ["Be", 0.8319, 0.2094, 0.8154], ["O", 0.0731, 0.6375, 0.9197], ["O", 0.8069, 0.6437, 0.6594], ["Be", 0.6634, 0.2719, 0.8494], ["Si", 0.8037, 0.0211, 0.679], ["Be", 0.7126, 0.045, 0.879], ["O", 0.8636, 0.4898, 0.7767], ["O", 0.6914, 0.0346, 0.8127], ["Si", 0.0709, 0.2621, 0.6925], ["O", 0.3114, 0.13, 0.7762], ["Be", 0.3025, 0.7662, 0.7869], ["Be", 0.8679, 0.3495, 0.7674], ["O", 0.273, 0.7222, 0.754], ["O", 0.3526, 0.2261, 0.6549], ["O", 0.1617, 0.6663, 0.7003], ["Be", 0.6341, 0.7618, 0.8683], ["O", 0.7988, 0.9417, 0.7524], ["O", 0.9804, 0.4294, 0.8745], ["Si", 0.0772, 0.5561, 0.8501], ["O", 0.7121, 0.5396, 0.8183], ["O", 0.5883, 0.0161, 0.7565], ["O", 0.5939, 0.6042, 0.8642], ["O", 0.4974, 0.3556, 0.7003], ["O", 0.86, 0.6918, 0.9548], ["Be", 0.2106, 0.2181, 0.9496], ["O", 0.6781, 0.9894, 0.7028], ["Be", 0.915, 0.2654, 0.8691], ["Be", 0.1285, 0.3288, 0.9296], ["Be", 0.0739, 0.6586, 0.6737], ["O", 0.2134, 0.2499, 0.7036], ["O", 0.8938, 0.8954, 0.9116], ["Be", 0.5885, 0.0474, 0.9312], ["O", 0.8278, 0.4737, 0.9192], ["O", 0.9723, 0.5877, 0.8302], ["O", 0.9631, 0.5281, 0.6569], ["Be", 0.4076, 0.5633, 0.6732], ["Be", 0.2755, 0.3456, 0.8887], ["O", 0.4842, 0.5028, 0.6555], ["O", 0.0775, 0.1778, 0.7635], ["Be", 0.4205, 0.7751, 0.739], ["O", 0.3778, 0.5202, 0.705], ["Be", 0.5542, 0.969, 0.7894], ["O", 0.3853, 0.3636, 0.7501], ["O", 0.5595, 0.7721, 0.7429], ["O", 0.2522, 0.0024, 0.8478], ["O", 0.1324, 0.8092, 0.6592], ["Be", 0.8699, 0.3511, 0.7125], ["O", 0.3068, 0.4406, 0.8609], ["O", 0.7035, 0.2128, 0.9288], ["O", 0.5333, 0.3235, 0.9158], ["O", 0.1602, 0.5118, 0.8279], ["O", 0.7162, 0.8249, 0.9592], ["Be", 0.0733, 0.8976, 0.6726], ["Be", 0.1529, 0.6441, 0.952], ["Be", 0.473, 0.3457, 0.9498], ["O", 0.5852, 0.3502, 0.8594], ["O", 0.283, 0.6098, 0.9594], ["Be", 0.2059, 0.1833, 0.6664], ["Be", 0.8056, 0.4925, 0.6696], ["Be", 0.4938, 0.3658, 0.6653], ["O", 0.9999, 0.3634, 0.9279], ["O", 0.3294, 0.8372, 0.9101], ["Be", 0.0023, 0.8329, 0.7299], ["O", 0.4853, 0.9942, 0.9563], ["Si", 0.8242, 0.488, 0.8109], ["Be", 0.341, 0.8876, 0.943], ["Be", 0.8305, 0.7723, 0.6765], ["O", 0.8563, 0.1529, 0.8964], ["O", 0.3509, 0.6603, 0.6609], ["O", 0.8381, 0.1304, 0.9592], ["O", 0.7546, 0.675, 0.7605], ["O", 0.0933, 0.0265, 0.6556], ["Be", 0.7657, 0.6943, 0.7965], ["Be", 0.1757, 0.7463, 0.898], ["O", 0.7466, 0.9169, 0.867], ["Si", 0.9485, 0.0153, 0.768], ["O", 0.633, 0.3628, 0.9633], ["O", 0.159, 0.2838, 0.8148], ["O", 0.802, 0.1296, 0.6561], ["Be", 0.0618, 0.2706, 0.787], ["O", 0.9357, 0.2905, 0.7888], ["O", 0.5639, 0.148, 0.7081], ["O", 0.454, 0.8058, 0.7964], ["Be", 0.8942, 0.9621, 0.8797], ["O", 0.923, 0.0157, 0.8044], ["Be", 0.0618, 0.0146, 0.9221], ["Be", 0.4353, 0.2688, 0.7613], ["Be", 0.1811, 0.1086, 0.7622], ["Si", 0.4467, 0.8525, 0.8857], ["Be", 0.0588, 0.7461, 0.8098], ["Be", 0.5081, 0.7043, 0.802], ["Be", 0.4432, 0.5767, 0.869], ["Be", 0.3091, 0.7231, 0.6879], ["O", 0.3352, 0.2027, 0.9598], ["Si", 0.3773, 0.3818, 0.7157], ["O", 0.5887, 0.9667, 0.904], ["O", 0.4047, 0.5482, 0.8105], ["O", 0.1744, 0.6947, 0.8677], ["O", 0.2158, 0.8058, 0.8081], ["Be", 0.3221, 0.9326, 0.8295], ["O", 0.4387, 0.9104, 0.8541], ["Be", 0.474, 0.2904, 0.8834]]}, "definitions": "The barrier for holes is the channel's valence edge less the insulator's, and that for electrons is the insulator's conduction edge less the channel's. By our own rule, the glass's valence edge passes over one filled level for every 20 anions, which in oxides usually puts it 0.2 to 0.7 eV under the highest, and with nitrogen can put it further. Its conduction edge passes over up to as many empty levels that are spread over fewer than ten atoms.", "run_times": ["r²SCAN and HSE06 on the channel's crystal (4 atoms): 11 s on 16 vCPUs (Intel Xeon).", "melt, quench and vibrations of the glass with PET-MAD, 6 runs (143 atoms): 2,353 to 3,556 s each on 4 vCPUs (AMD EPYC).", "r²SCAN relaxation of the glass in the DFT code, 6 runs (143 atoms): 131 to 321 s each on 16 vCPUs (AMD EPYC, Intel Xeon).", "levels of the glass in the DFT code, once with HSE06 and twice with dielectric-dependent PBE0, 6 runs (143 atoms): 154 to 404 s each on 16 vCPUs (AMD EPYC, Intel Xeon).", "melt and quench of the insulator on the channel with PET-MAD, 10 runs (320 atoms): 1,354 to 3,474 s each on 16 vCPUs (AMD EPYC).", "r²SCAN relaxation of the stack in the DFT code, 10 runs (410 atoms): 277 to 821 s each on 16 vCPUs (AMD EPYC, Intel Xeon)."]}